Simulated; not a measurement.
{"formula": "Li4Pu3AsS8", "space_group": "R-3m", "property": "Bader charges", "method": {"name": "r²SCAN, with Bader's analysis of the density", "program": "our DFT code", "known_error": "In our tests on over 100 crystals, our DFT code's and VASP's mean charges of an element differed by 0.01 e in the median, and by about 0.3 e at most, in perchlorates, where our DFT code's match a calculation with all the electrons."}, "notes": ["Sites are numbered by element in the order of the structure's list, and are given only where an element's atoms differ by 0.05 e or more.", "A Bader charge is not an oxidation state: in a salt it's usually smaller, and in an alloy it also counts how the atoms share the space.", "Our own script averages the atoms' charges, and gives any maximum of the density on a bond between two like atoms of a non-metal or metalloid to those atoms.", "The values leave out spin–orbit coupling.", "The remaining notes are on the crystal's structure and ground state.", "A partly filled 5f shell has several states in r²SCAN, and a calculation can end in one that is up to 0.1 eV per atom above the lowest, with another gap and another ranking of the magnetic orders.", "r²SCAN puts the filled 5f levels of plutonium too high and the empty ones too low, so the real gap may be much wider than r²SCAN's.", "With spin–orbit coupling a gap in r²SCAN is usually too narrow, so it needn't be nearer the real one than the gap without.", "r²SCAN can choose the wrong magnetic order, or give one to a crystal that really has none."], "caution": "The crystal's structure or ground state is in some doubt; see the notes after the results.", "structure": {"cell": {"a": 7.891, "c": 18.364}, "sites": [["Li", "3a", 0, 0, 0], ["Li", "9e", 0.5, 0, 0], ["Pu", "9d", 0.5, 0, 0.5], ["As", "3b", 0, 0, 0.5], ["S", "6c", 0, 0, 0.2518], ["S", "18h", 0.1583, 0.8417, 0.5822]], "relaxed_in": "r²SCAN", "starting_structure": "a calculated one from the Alexandria database"}, "values": {"mean_charges_e": {"Li": 0.91, "Pu": 1.79, "As": 0.94, "S": -1.24}, "charges_of_unlike_sites_e": {"S1": -1.33, "S2": -1.21}, "mean_basin_volumes_Å3": {"Li": 4.0, "Pu": 19.9, "As": 16.2, "S": 29.8}}, "ground_state": {"method": "r²SCAN", "program": "our DFT code", "energy_above_hull_meV_per_atom": 56, "magnetic_order": "ferromagnetic", "kind_of_order_is_decided_in_this_method": false}, "notes_on_the_results": {"notes": ["The remaining notes are on the crystal's structure and ground state.", "The ground state's moments on plutonium are the spins alone, without the orbital moments that spin–orbit coupling brings. The real moments on plutonium, and their order, may be quite different, or they may vanish.", "The magnetic order is undecided, since the lowest states are too close to rank with confidence."]}, "run_times": {"this_property": ["Our DFT code, r²SCAN single point with Bader charges (16 atoms, 128 k-points, spin-polarised): 34 s on 16 vCPUs (Intel Xeon)."]}}